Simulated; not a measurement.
{"formula": "C20H40N4P2", "space_group": "P-1", "property": "Bader charges", "method": {"name": "r²SCAN+rVV10, with Bader's analysis of the density", "program": "our DFT code", "known_error": "In our tests on over 100 crystals, our DFT code's and VASP's mean charges of an element differed by 0.01 e in the median, and by about 0.3 e at most, in perchlorates, where our DFT code's match a calculation with all the electrons."}, "notes": ["Sites are numbered by element in the order of the structure's list, and are given only where an element's atoms differ by 0.05 e or more.", "A Bader charge is not an oxidation state: in a salt it's usually smaller, and in an alloy it also counts how the atoms share the space.", "Our own script averages the atoms' charges, and gives any maximum of the density on a bond between two like atoms of a non-metal or metalloid to those atoms.", "The remaining notes are on the crystal's structure and ground state.", "In a crystal of molecules, the gap in r²SCAN+rVV10 was typically 35 to 45% narrower than by G₀W₀ in our tests."], "values": {"mean_charges_e": {"C": 0.13, "H": 0.01, "P": 1.36, "N": -1.46}, "charges_of_unlike_sites_e": {"C1": -0.03, "C2": -0.03, "C3": 0.4, "C4": -0.02, "C5": -0.02, "C6": 0.33, "C7": -0.03, "C8": 0.34, "C9": 0.4, "C10": -0.03, "H1": -0.01, "H2": 0.04, "H3": 0.01, "H4": 0.01, "H5": 0.01, "H6": 0.01, "H7": 0.0, "H8": 0.01, "H9": 0.05, "H10": 0.01, "H11": 0.01, "H12": 0.0, "H13": 0.01, "H14": 0.0, "H15": 0.03, "H16": 0.06, "H17": -0.01, "H18": 0.01, "H19": 0.02, "H20": 0.0}, "mean_basin_volumes_Å3": {"C": 9.0, "H": 7.1, "P": 18.9, "N": 11.9}}, "structure": {"cell": {"a": 6.145, "b": 9.635, "c": 10.141, "alpha": 74.23, "beta": 73.42, "gamma": 87.35}, "sites": [["C", "2i", -0.0091, 0.0716, 0.2616], ["C", "2i", 0.0907, 0.336, 0.1517], ["C", "2i", 0.1729, 0.1899, 0.2223], ["C", "2i", 0.2, 0.6145, 0.3633], ["C", "2i", 0.2302, 0.1981, 0.3571], ["C", "2i", 0.3069, 0.7309, 0.0576], ["C", "2i", 0.3901, 0.419, 0.751], ["C", "2i", 0.4209, 0.7619, 0.9181], ["C", "2i", 0.4289, 0.6919, 0.2782], ["C", "2i", 0.5047, 0.2164, 0.6373], ["H", "2i", 0.0546, 0.6303, 0.7737], ["H", "2i", 0.0554, 0.9371, 0.8323], ["H", "2i", 0.0395, 0.3299, 0.0588], ["H", "2i", 0.0517, 0.9674, 0.3103], ["H", "2i", 0.0749, 0.2128, 0.4366], ["H", "2i", 0.0638, 0.6916, 0.3709], ["H", "2i", 0.1622, 0.9044, 0.6623], ["H", "2i", 0.1583, 0.5344, 0.3154], ["H", "2i", 0.1474, 0.6701, 0.106], ["H", "2i", 0.2268, 0.4186, 0.1159], ["H", "2i", 0.2051, 0.5577, 0.4713], ["H", "2i", 0.2224, 0.3654, 0.8008], ["H", "2i", 0.3074, 0.0991, 0.4028], ["H", "2i", 0.346, 0.2892, 0.3359], ["H", "2i", 0.3451, 0.1558, 0.6977], ["H", "2i", 0.3663, 0.7291, 0.8386], ["H", "2i", 0.3855, 0.4986, 0.6518], ["H", "2i", 0.3643, 0.8607, 0.3872], ["H", "2i", 0.4251, 0.4755, 0.8232], ["H", "2i", 0.4826, 0.2856, 0.5373], ["P", "2i", 0.3794, 0.0896, 0.9767], ["N", "2i", 0.3808, 0.1511, 0.123], ["N", "2i", 0.405, 0.7893, 0.1417]], "relaxed_in": "r²SCAN+rVV10", "starting_structure": "a measured one from the Crystallography Open Database"}, "ground_state": {"method": "r²SCAN+rVV10", "program": "our DFT code", "energy_above_hull_meV_per_atom": 126, "magnetic_order": "none"}, "notes_on_the_results": {"notes": ["The remaining notes are on the crystal's structure and ground state.", "Its volume ends 6% smaller than in the measured structure from which it began. The calculation leaves out thermal and zero-point expansion."]}, "run_times": {"this_property": ["Our DFT code, r²SCAN+rVV10 single point with Bader charges (66 atoms, 84 k-points): 41 s on 16 vCPUs (AMD EPYC)."]}}